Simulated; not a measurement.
{"material": "amorphous Y₀.₅Zr₀.₅O₁.₂₇N₀.₃₂ on GaN", "family": "amorphous insulators on GaN and silicon carbide", "design": {"channel": "GaN", "host": "Zr", "guest": "Y", "share": 0.5, "nitrogen": 0.2}, "what": "band alignment of amorphous Y₀.₅Zr₀.₅O₁.₂₇N₀.₃₂ on GaN(0001)", "method": "The line-up is the mean of 10 stacks in r²SCAN, and the insulator's edges are the median of 6 vibrating cells in dielectric-dependent PBE0. All were quenched with the learned potential PET-MAD. The channel's edges are HSE06's, with spin–orbit coupling. The code is our DFT code, but for the channel's lattice and spin–orbit shift and the permittivity, which are VASP's. The interfaces are abrupt, with no interlayer. A stack has a gap if r²SCAN gives it over 0.3 eV at its one k-point. The others are averaged in, and the barriers are unsound if they are the majority. The optical permittivity is from r²SCAN in VASP.", "check_against_measurements": {"summary": "Barriers for holes were compared with 18 photoemission values from three groups, mostly of simple oxides on GaN. A change of insulator within one group's values was 0.63 eV off, against 1.03 eV for predicting no change, but among the metal oxides alone it was hardly better than predicting no change. Barriers for electrons failed the same check (1.6 eV off, no better than no change), and oxynitrides, the interface's own dipole and the other properties are unchecked.", "properties": {"barrier for holes": {"bar": "missed, with an error in a change of 0.63 eV, where 0.5 was allowed and predicting no change gives 1.03", "least_change_taken_as_resolved": "0.65 eV"}}, "failed": {"barrier for electrons": "an error in a change of 1.63 eV, against a bar of 0.50 and 1.60 for predicting no change"}}, "known_limit": "Against 12 measured cases on GaN and SiC, ten of this method's conduction edges were within about 0.8 eV, as often high as low. MgO's was about 3 eV too low, and that of an oxide of Al and Ti 1.5 eV too high. So a change in the barrier for electrons between insulators was no better than predicting none.", "caveats": ["By our own rule, a cell is partly crystallised if its cations' strongest Bragg peak is over half a perfect crystal's. Glassy ones have 0.15 to 0.4 of it, and some lie between.", "The hybrid's gaps of these glasses can miss those of real films by about 2 eV either way. Silica's is 9.9 eV against a measured 8.9 (Afanas'ev and Stesmans, 2000), and MgO's barriers on GaN are 2.3 eV for holes and 0.1 for electrons, against a measured 1.2 and 2.8 (Supardan and colleagues, 2019)."], "against_photoemission": "This very pair wasn't compared. In the check's ZrO₂ on GaN, the insulator's conduction edge over the channel's valence edge is 0.32 eV below one group's measured value, and the barrier for holes is 0.75 eV above one group's measured value. Nitrogen moves the valence edge, and this design may miss by another amount.", "percent_of_stacks_with_a_gap": 100.0, "channel_gap_ev": 3.154, "values": {"electron_barrier_ev": 1.236, "hole_barrier_ev": 0.112, "insulator_gap_ev": 4.502, "density_g_cm3": 5.151, "optical_permittivity": 4.635}, "standard_errors_of_sampling": {"electron_barrier_ev": 0.132, "hole_barrier_ev": 0.131, "insulator_gap_ev": 0.064, "density_g_cm3": 0.038, "optical_permittivity": 0.042}, "partly_crystallised_but_counted_with_the_rest": {"stacks": "1 of 10", "cells_of_the_glass": "2 of 6"}, "definitions": "The barrier for holes is the channel's valence edge less the insulator's, and that for electrons is the insulator's conduction edge less the channel's. By our own rule, the glass's valence edge passes over one filled level for every 20 anions, which in oxides usually puts it 0.2 to 0.7 eV under the highest, and with nitrogen can put it further. Its conduction edge passes over up to as many empty levels that are spread over fewer than ten atoms.", "run_times": ["r²SCAN and HSE06 on the channel's crystal in our DFT code (4 atoms): 11 s on 16 vCPUs (Intel Xeon).", "melt, quench and vibrations of the glass with PET-MAD, 6 runs (99 atoms): 1,512 to 1,624 s each on 4 vCPUs (AMD EPYC).", "r²SCAN relaxation of the glass in our DFT code, 6 runs (99 atoms): 198 to 818 s each on 16 vCPUs (AMD EPYC, Intel Xeon).", "levels of the glass in our DFT code, once with HSE06 and twice with dielectric-dependent PBE0, 6 runs (99 atoms): 198 to 499 s each on 16 vCPUs (AMD EPYC, Intel Xeon).", "melt and quench of the insulator on the channel with PET-MAD, 10 runs (285 atoms): 1,061 to 1,895 s each on 16 vCPUs (AMD EPYC).", "r²SCAN relaxation of the stack in our DFT code, 10 runs (375 atoms): 337 to 793 s each on 16 vCPUs (AMD EPYC, Intel Xeon)."]}